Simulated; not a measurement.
{"formula": "Ni5Pt6Ga", "space_group": "Cmmm", "property": "magnetic ground state among collinear orders", "method": {"name": "r²SCAN", "program": "dft", "known_error": "On metals of V to Ni other than oxides and halides in our tests, it told rightly whether a magnet has a net moment or is an antiferromagnet in 82 of 96, made strong magnets' net moments 14% too large on average, and gave moments to 13 of 22 that have no magnetic order. Its competing phases and elements may have used any of our builds. Put on one zero, their energies agreed within 0.13 meV per atom in nine of ten, but about one magnetic run in fifty ended in another state."}, "notes": ["The moments are spins alone, and a site's is that within a sphere whose radius is about 0.4 of its atom's shortest bond.", "A label such as Ni1 counts that element's sites, in the structure's order.", "The values with spin–orbit coupling rest on a further run, with no atom moved and the spins started along c. All the others leave it out.", "Moments that are too large can reverse the polarisation's sign, as they do in iron.", "In our tests r²SCAN made most magnetic metals' net moments too large, a few by over half. A weak moment can be several times too large, and even a large one may not be real."], "caution": "Some of these results are doubtful; see the notes after them.", "values": {"magnetic_order": "ferromagnetic", "kind_of_order_is_decided_in_this_method": true, "net_moment_μB_per_formula_unit": 6.17, "magnetisation_T": 0.45, "site_moments_μB": {"Ni1": 1.03, "Ni2": 0.98, "Ni3": 0.9, "Pt1": 0.29, "Pt2": 0.3}, "spin_polarisation_at_fermi_level_percent": -62, "with_spin_orbit": {"sizes_of_spin_moments_μB": {"Ni": {"from": 0.88, "to": 1.01}, "Pt": 0.29}, "net_spin_moment_μB_per_formula_unit": 6.04}, "without_it_on_the_same_k_points": {"sizes_of_spin_moments_μB": {"Ni": {"from": 0.93, "to": 1.04}, "Pt": 0.31}, "net_spin_moment_μB_per_formula_unit": 6.39}, "list_of_orders": [{"order": "parallel spins", "energy_meV_per_magnetic_atom": 0}, {"order": "spins opposed in none of the Ni3–Ni3 pairs at 2.70 Å, none of the Ni1–Ni2 pairs at 2.74 Å and half of the Ni2–Ni3 pairs at 3.57 Å", "energy_meV_per_magnetic_atom": 26}, {"order": "spins opposed in all of the Ni3–Ni3 pairs at 2.70 Å, none of the Ni1–Ni2 pairs at 2.74 Å and half of the Ni2–Ni3 pairs at 3.57 Å", "energy_meV_per_magnetic_atom": 31}]}, "structure": {"cell": {"a": 3.875, "b": 11.594, "c": 7.129}, "sites": [["Ni", "2a", 0, 0, 0], ["Ni", "4i", 0, 0.3331, 0], ["Ni", "4j", 0, 0.331, 0.5], ["Pt", "4l", 0, 0.5, 0.2463], ["Pt", "8n", 0, 0.1675, 0.2492], ["Ga", "2d", 0, 0, 0.5]], "relaxed_in": "r²SCAN", "starting_structure": "a calculated one from the Alexandria database"}, "ground_state": {"method": "r²SCAN", "program": "dft", "energy_above_hull_meV_per_atom": 5}, "notes_on_the_results": {"notes": ["By their coarse meshes of k-points, the list's energies can be several meV off.", "The polarisation is averaged over about 0.1 eV, and is negative since it favours the minority spin.", "This is the lowest state found from 28 collinear starts. The list's distances and energies, per Ni, are from rougher runs with fewer k-points, on the structure relaxed from parallel spins. With the two compared states relaxed and with the full k-points, the best other state lies 23 meV per Ni higher. The list leaves out further states, from +44 up."]}}